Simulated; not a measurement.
{"formula": "AgFe(SeO3)2", "space_group": "Pna2_1", "property": "dielectric response", "method": {"name": "r²SCAN+U (U = 2.5 eV on Fe) finite displacements for the vibrations and the Born charges, by forces and Berry phases, and HSE06 perturbation theory for the electronic permittivity, at 0 K, in its magnetic order", "program": "dft", "known_error": "In our tests of this method on magnetic insulators in which HSE06 gave a value, most of them with a U, the electronic permittivity was typically 5% from the measured one (12 crystals, whose mean errors reached 10%), and the static one typically 7% (15, many measured at room temperature, whose mean errors reached 21%)."}, "notes": ["Perturbation theory here doesn't take r²SCAN with spin, so the electronic permittivity is HSE06's, on the same structure.", "The indices and the reflectance, at normal incidence, hold well below the gap and above the vibrations, and the polarisability is by Clausius and Mossotti's relation. A single permittivity is a mean over directions, and the single index and the reflectance follow from the mean electronic permittivity. The principal indices are listed lowest first, and the birefringence is their spread.", "Tensors have x along a and y in the plane of a and b, and a Born tensor is that of the atom at its site's listed position, with a row for each direction of the field. An element's sites are numbered in the structure's order.", "The listed frequencies are harmonic, at Γ and transverse, with each degenerate set given once. Stability away from Γ wasn't calculated.", "The static permittivity is for a cell that keeps its shape, so it leaves out any part from a piezoelectric strain.", "The remaining notes are on the crystal's structure and ground state.", "In our tests on oxides, the gap in r²SCAN with a U missed measured ones by 0.5 eV on average, and was about as often too wide as too narrow.", "r²SCAN+U can choose the wrong magnetic order, or give one to a crystal that really has none."], "values": {"static_permittivity": 10.5, "electronic_permittivity": 3.97, "ionic_permittivity": 6.54, "refractive_index": 1.99, "principal_refractive_indices": [1.936, 1.995, 2.047], "birefringence": 0.111, "reflectance_below_the_gap": 0.11, "electronic_polarisability_Å3_per_formula_unit": 16.8, "static_permittivity_tensor": [[8.4, 0, 0], [0, 12.9, 0], [0, 0, 10.2]], "electronic_permittivity_tensor": [[3.75, 0, 0], [0, 4.19, 0], [0, 0, 3.98]], "born_charges_e": [{"site": "Ag", "mean": 1.28, "tensor": [[1.47, -0.05, -0.32], [-0.08, 1.36, 0.04], [-0.42, 0, 1.03]]}, {"site": "Fe", "mean": 4.16, "tensor": [[3.85, -0.15, 1.08], [0.46, 4.55, -0.31], [-0.81, 0.48, 4.09]]}, {"site": "Se1", "mean": 3.05, "tensor": [[2.5, 0.2, -1.06], [-0.01, 3.76, 0.21], [-1.07, -0.31, 2.89]]}, {"site": "Se2", "mean": 3.12, "tensor": [[2.58, 0.37, -1.04], [0, 3.8, 0.33], [-0.99, -0.2, 2.97]]}, {"site": "O1", "mean": -1.99, "tensor": [[-1.47, -0.45, 0.22], [-0.17, -2.91, 1.37], [0.13, 0.93, -1.58]]}, {"site": "O2", "mean": -1.95, "tensor": [[-1.49, 0.69, 0.52], [0.36, -2.67, -1.17], [0.27, -0.89, -1.68]]}, {"site": "O3", "mean": -1.87, "tensor": [[-2.24, -0.33, -0.81], [-0.39, -1.19, -0.04], [-1.33, -0.25, -2.17]]}, {"site": "O4", "mean": -1.88, "tensor": [[-2.31, 0.31, -0.85], [0.32, -1.13, -0.1], [-1.24, -0.02, -2.2]]}, {"site": "O5", "mean": -2.06, "tensor": [[-1.51, 0.6, 0.35], [0.34, -2.73, -1.34], [0.13, -1.02, -1.93]]}, {"site": "O6", "mean": -1.88, "tensor": [[-1.38, -0.63, 0.32], [-0.32, -2.83, 1.2], [0.22, 0.86, -1.42]]}], "infrared_active_frequencies_cm-1": [30, 36, 43, 52, 54, 61, 64, 66, 84, 87, 93, 100, 109, 111, 112, 122, 125, 128, 138, 140, 141, 145, 157, 157, 161, 162, 170, 179, 180, 182, 192, 201, 206, 211, 220, 222, 227, 233, 237, 245, 251, 253, 262, 265, 265, 280, 292, 297, 300, 335, 337, 384, 393, 396, 399, 400, 404, 408, 412, 426, 439, 444, 452, 502, 505, 508, 513, 516, 537, 649, 650, 654, 658, 659, 666, 691, 707, 707, 708, 769, 788, 801, 801, 802, 813, 815, 815], "permittivity_that_each_adds": [0.1, 0.11, 0.36, 0.23, 0.02, 0.0, 0.02, 0.1, 0.05, 0.0, 0.01, 0.02, 0.01, 0.01, 0.0, 0.0, 0.09, 0.05, 0.03, 0.0, 0.04, 0.0, 0.03, 0.09, 0.0, 0.0, 0.13, 0.0, 0.07, 0.01, 0.11, 0.0, 0.0, 0.04, 0.19, 0.05, 0.0, 0.04, 0.01, 0.37, 0.11, 0.12, 0.0, 0.01, 1.26, 0.08, 0.1, 0.34, 0.38, 0.0, 0.03, 0.0, 0.04, 0.0, 0.08, 0.03, 0.01, 0.01, 0.03, 0.01, 0.1, 0.01, 0.01, 0.0, 0.21, 0.01, 0.08, 0.01, 0.01, 0.05, 0.46, 0.01, 0.04, 0.0, 0.02, 0.09, 0.16, 0.08, 0.12, 0.0, 0.0, 0.0, 0.01, 0.0, 0.0, 0.0, 0.0], "other_optical_frequencies_cm-1": [34, 60, 74, 86, 96, 107, 128, 138, 162, 175, 194, 206, 221, 229, 241, 248, 304, 335, 390, 398, 410, 447, 501, 539, 656, 668, 693, 777, 805, 813], "highest_polar_longitudinal_frequency_cm-1": 821}, "structure": {"cell": {"a": 13.939, "b": 5.279, "c": 7.684}, "sites": [["Ag", "4a", 0.1202, 0.1247, 0], ["Fe", "4a", 0.1263, 0.7949, 0.4857], ["Se", "4a", 0.0276, 0.3071, 0.6689], ["Se", "4a", 0.2218, 0.2763, 0.3058], ["O", "4a", 0.0109, 0.5821, 0.5554], ["O", "4a", 0.037, 0.0953, 0.5004], ["O", "4a", 0.0869, 0.7585, 0.2314], ["O", "4a", 0.164, 0.8396, 0.7403], ["O", "4a", 0.2145, 0.4895, 0.4752], ["O", "4a", 0.2396, 1.0012, 0.4145]], "relaxed_in": "r²SCAN+U (U = 2.5 eV on Fe)", "starting_structure": "a measured one from the Crystallography Open Database"}, "ground_state": {"method": "r²SCAN+U", "program": "dft", "energy_above_hull_meV_per_atom": 0, "magnetic_order": "antiferromagnetic"}, "notes_on_the_results": {"notes": ["Of the 6.54 that the ions add to the mean permittivity, 1.26 comes from the vibration at 265 cm⁻¹ (kinetic energy 55% Fe and 40% O). The lowest vibration that adds 0.1 or more is at 36 cm⁻¹ (58% Ag, 23% Se and 13% O), and adds 0.11. The polar vibrations' mean frequency, weighted by what each adds and taken over inverse squares, is 115 cm⁻¹. That leaves out those under 36 cm⁻¹, which together add only 0.10.", "The lowest optical vibration's kinetic energy is 56% Ag, 24% Se and 14% O, and the highest one's 92% O.", "For comparison, the crystal was relaxed again and calculated wholly in PBEsol, with a U of 3.5 eV on Fe. Its volume there is 1.3% smaller. Its gap on the k-mesh is then 1.62 eV. That gives a mean electronic permittivity of 5.13 and a static one of 12.8, with the lowest vibration at 29 cm⁻¹. That relaxation, and any run in PBEsol with phonons or Berry phases, count in this record's times, but not in its values."]}, "run_times": {"this_property": ["r²SCAN+U finite-difference Γ-point phonons with their ground state (40 atoms, 30 k-points, spin-polarised): 85 min on 16 vCPUs (Intel Xeon).", "r²SCAN+U single point with Berry-phase polarisation, 61 runs (40 atoms, 72 k-points, spin-polarised): 49 s to 3.5 min each on 16 vCPUs, summing to 2.2 h.", "HSE06 single point (40 atoms, 8 k-points, spin-polarised): 2.7 min on 16 vCPUs (Intel Xeon).", "HSE06 DFPT permittivity and Born charges with their ground state (40 atoms, 8 k-points, further k-points of its own for the field's response, spin-polarised): 27 min on 32 vCPUs (Intel Xeon).", "PBEsol+U single point, 2 runs (40 atoms, spin-polarised): 36 s (24 k-points) and 2.1 min (105 k-points) on 16 vCPUs (Intel Xeon).", "PBEsol+U relaxation (40 atoms, 24 k-points, spin-polarised, 7 steps): 1.9 min on 16 vCPUs (Intel Xeon).", "PBEsol+U single point with band energies, 3 runs (40 atoms, 105 k-points, spin-polarised): from 99 s (bands at 6 k-points) to 3.5 min (bands at 11 k-points) on 16 vCPUs (Intel Xeon), summing to 7.9 min.", "PBEsol+U DFPT Γ-point phonons, permittivity and Born charges with their ground state (40 atoms, 30 k-points, further k-points of its own for the field's response, spin-polarised): 38 min on 16 vCPUs (Intel Xeon).", "Together these used 87 vCPU-hours."]}}